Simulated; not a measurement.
{"defect": "interstitial H", "place": "3.6 Å into the amorphous Al₂O₃ from interface 1, orthorhombic Hf₀.₅Zr₀.₅O₂(100) under amorphous Al₂O₃", "stack": "orthorhombic Hf₀.₅Zr₀.₅O₂(100) on amorphous Al₂O₃", "series": ["interstitial H in a stack of orthorhombic Hf₀.₅Zr₀.₅O₂(100) on amorphous Al₂O₃, by its depth at interface 1, orthorhombic Hf₀.₅Zr₀.₅O₂(100) under amorphous Al₂O₃", "interstitial H beside site 243 in a stack of orthorhombic Hf₀.₅Zr₀.₅O₂(100) on amorphous Al₂O₃, and in stacks of the same bonding, by the share of Zr among Hf and Zr"], "model": "The clean cell has 285 atoms and is 11.3 × 11.3 Å in the plane. It repeats 13 Å of orthorhombic Hf₀.₅Zr₀.₅O₂ and 11 Å of amorphous Al₂O₃, with no vacuum. The periodic stack has 13 Å of orthorhombic Hf₀.₅Zr₀.₅O₂(100), at its own lattice, and 11 Å of amorphous Al₂O₃, with two abrupt interfaces and no hydrogen. The crystal's longest axis is normal to the interfaces, so it is polarised along them, and not across them. The glass was melted and quenched between the crystal's faces, with springs to keep the crystal whole, on the learned potential NEP89, and then annealed on the learned potential PET-MAD, while a restraint kept the layers from polarising along the normal. This one was chosen from 8 that r²SCAN relaxed, by their energies, gaps, built-in fields and odd coordinations. It was made with Hf, of which Zr then replaced half, in an ordered pattern. r²SCAN aged it by keeping whichever of 322 local disturbances lowered it, and relaxed its atoms and its period. The disorder of so small a cell leaves a built-in field of about 0.3 V/nm in the orthorhombic Hf₀.₅Zr₀.₅O₂, in r²SCAN. It is one model of many possible local structures.", "method": "Plane-wave PAW DFT in our DFT code, with waves that fade out about a cutoff of 510 eV and end at 561, the one k-point (¼, ¼, ¼) and 0.01 eV of Gaussian smearing. The meta-GGA r²SCAN and the screened hybrid HSE06 each relaxed all the atoms, at a fixed lattice. The learned potential PET-MAD, which knows no charge, relaxed 70 starts near this site and proposed 32 forms. Rough neutral single points, and then the relaxed states' orbitals, suggested which charges could be stable with the Fermi level between about 0.2 and 5.9 eV on HSE06's scale below. No charge past ±4 was tried, nor past ±2 in a cell that differs from the clean one only by an O atom or an added H. r²SCAN relaxed the likeliest forms, and some that were built by rule, with the charge +1, 0 or −1. In each charge that it held, it also relaxed any new form among the lowest two that another learned potential found from those forms and 32 or more distortions. That search had two rounds, whose starts and forms are counted together, repeats included. The second had more and other distortions, and handed up to twice as many forms to r²SCAN. HSE06 relaxed the lowest of them and further starts, with the charge +1, 0 or −1. Each charge's lowest state was then solved again, in every functional, with a free spin and a search for lower electronic states. A charge counts only if it stays at the defect. Its periodic images are removed by this study's own solution of Komsa and Pasquarello's model, with a Gaussian charge and a fitted dipole between layers of calculated permittivity, lined up at the far atoms. As a check, HSE06 relaxed each state again in a cell of twice the area, without that search. A layer's band edges are calculated apart, in the same functional on a k-mesh, and lined up by the potential at its inner atoms. They are the bulk material's, and lack a thin layer's confinement, though a monolayer's are those of the lone sheet. A crystal's have r²SCAN's shift from spin–orbit coupling, which nothing else has, and a glass's lie in the tails of its bands. No energy has vibrations or temperature.", "known_errors": "Against 10 measured levels of dangling bonds at Si and SiC under SiO₂, HSE06 was 0.58 eV off on average (28% of the gap). That failed our check, as it did no better between like cases than predicting no change. On Si its +1/0 levels were on average 0.31 eV too low (28%), and its 0/−1 levels 0.13 eV too high (12%). On SiC those of a C adatom over a second-layer C, which may not be the measured centre, were 2.01 eV too high (62%). Against 46 measured levels of main-group defects in bulk crystals, placed in the middle of such stacks' channels, HSE06 gave a value for 43, and was 0.13 eV off on average (7% of the gap). That missed our marks, but beat predicting no change between like cases. Against 24 measured levels of transition metals placed likewise, HSE06 was 0.18 eV off on average (13% of the gap). That passed our check. Against 9 measured levels in insulators, which are less surely assigned, HSE06 gave a value for 7, and was 0.54 eV off on average (8% of the insulator's calculated gap), mostly too low. That missed our marks, but beat predicting no change between like cases. Against 36 measured valence offsets at insulators, HSE06 was 0.73 eV off on average (36% of their size), mostly too low. That missed our marks, but beat predicting no change between like cases. HSE06's isotropic hyperfine couplings were a median of 22% from 9 measured ones. That missed our marks, but beat predicting no change between like cases. A 4×4 k-mesh moved r²SCAN's formation energies of seven defects by up to 0.03 eV (about 1%) in a stack on Si that is 12 Å wide, and a Si vacancy's by 0.18 eV (about 5%) in one of 11 Å. The search for forms had one round unless the method says two, and it can miss a lower one, above all in a glass. After one round, a harder search put some charge over 0.1 eV lower in r²SCAN in 18 of 70 random defects, by 0.55 eV on average (19% of those formation energies) and up to 1.3. After two, a third round did so in 8 of 50 others, by 0.47 eV on average (23% of those formation energies) and up to 1.0. A state with fewer than two unpaired electrons had our DFT code's light search for lower electronic states, and its standard one lowered none of 180 such states. In 139 defects, VASP's r²SCAN levels on the same structures differed by 0.02 eV on average (0.8% of the first layer's HSE06 gap).", "notes": ["In HSE06 these atoms have left their sites in the clean stack, by up to 1.8 Å: in charge +1, Al172. The energies and levels of such a charge include that rearrangement.", "In HSE06 the valence band of amorphous Al₂O₃ reaches into the gap of orthorhombic Hf₀.₅Zr₀.₅O₂, to 0.46 eV, so a level or a Fermi level under that lies in that band.", "At a level outside the gap of orthorhombic Hf₀.₅Zr₀.₅O₂, one of the two charges would in time give its carrier to those bands. It stays at the defect here, since this thin cell's gap is wider or its own atoms hold it."], "conventions": "Edges, levels and orbitals count from each functional's own valence edge of orthorhombic Hf₀.₅Zr₀.₅O₂, where that layer comes nearest to the defect. A formation energy has the Fermi level there, and exchanges atoms with H₂ molecules. Atoms keep their numbers in the clean stack. The near atoms' places count from the defect's centre, with z across the layers. Each is at its periodic image nearest that, so a bond may cross the cell's edge. An IAO charge is an atom's charge in our DFT code's intrinsic atomic orbitals. A distortion includes any shift of whole layers against each other, which so small a cell can exaggerate.", "band_edges_eV": {"HSE06": {"orthorhombic Hf₀.₅Zr₀.₅O₂": {"valence": 0.0, "conduction": 5.57}, "amorphous Al₂O₃": {"valence": 0.46, "conduction": 5.9}}, "HISS": {"orthorhombic Hf₀.₅Zr₀.₅O₂": {"valence": 0.0, "conduction": 6.44}, "amorphous Al₂O₃": {"valence": 0.46, "conduction": 6.97}}, "TASK": {"orthorhombic Hf₀.₅Zr₀.₅O₂": {"valence": 0.0, "conduction": 5.2}, "amorphous Al₂O₃": {"valence": 0.57, "conduction": 6.68}}, "r²SCAN": {"orthorhombic Hf₀.₅Zr₀.₅O₂": {"valence": 0.0, "conduction": 4.45}, "amorphous Al₂O₃": {"valence": 0.55, "conduction": 4.92}}, "G₀W₀ from HSE06, in the bulk crystal, on HSE06's scale, with no like correction to the defect's levels": {"known_error": "G₀W₀'s edges aren't shown to be better than the hybrids'. It has no vertex terms or vibrations, its gap of Si is 1.41 eV, or 26% over the 1.12 measured at room temperature, and a start from r²SCAN made seven crystals' gaps 6 to 15% narrower.", "orthorhombic Hf₀.₅Zr₀.₅O₂": {"valence": -0.77, "conduction": 5.62}}}, "lowest held charges as the Fermi level rises through the gap of orthorhombic Hf₀.₅Zr₀.₅O₂": {"HSE06": ["+1", "−1"], "HISS": ["+1", "−1"], "TASK": ["+1", "−1"], "r²SCAN": ["+1", "−1"]}, "charge_transition_levels": [{"charges": "+1/0", "eV": {"HSE06": 5.66, "HISS": 6.34, "TASK": 5.14, "r²SCAN": 4.65}, "against orthorhombic Hf₀.₅Zr₀.₅O₂": {"over the conduction edge": ["HSE06", "r²SCAN"], "in the gap": ["HISS", "TASK"]}, "in_HSE06": {"both_charges_can_be_the_lowest": false, "mass_weighted_distortion_angstrom_root_u": 12.1, "note": "The two charges differ in their bonds, so the distortion and any relaxation energy include that rebonding, which may have a barrier.", "from the edges of orthorhombic Hf₀.₅Zr₀.₅O₂, eV": {"over_valence": 5.66, "under_conduction": -0.09}, "from the edges of amorphous Al₂O₃, eV": {"over_valence": 5.2, "under_conduction": 0.24}, "at the fixed atoms of charge 0": {"vertical_level_eV": 0.65, "relaxation_energy_eV": 5.01}, "eV in a cell of twice the area": 5.67}}, {"charges": "+1/−1", "eV": {"HSE06": 4.05, "HISS": 4.72, "TASK": 3.37, "r²SCAN": 3.2}, "against orthorhombic Hf₀.₅Zr₀.₅O₂": {"in the gap": ["HSE06", "HISS", "TASK", "r²SCAN"]}, "in_HSE06": {"both_charges_can_be_the_lowest": true, "mass_weighted_distortion_angstrom_root_u": 12.9, "note": "The two charges differ in their bonds, so the distortion and any relaxation energy include that rebonding, which may have a barrier.", "from the edges of orthorhombic Hf₀.₅Zr₀.₅O₂, eV": {"over_valence": 4.05, "under_conduction": 1.51}, "from the edges of amorphous Al₂O₃, eV": {"over_valence": 3.59, "under_conduction": 1.84}, "eV in a cell of twice the area": 4.11}}, {"charges": "0/−1", "eV": {"HSE06": 2.45, "HISS": 3.1, "TASK": 1.61, "r²SCAN": 1.74}, "against orthorhombic Hf₀.₅Zr₀.₅O₂": {"in the gap": ["HSE06", "HISS", "TASK", "r²SCAN"]}, "in_HSE06": {"both_charges_can_be_the_lowest": false, "mass_weighted_distortion_angstrom_root_u": 5.8, "note": "The two charges differ in their bonds, so the distortion and any relaxation energy include that rebonding, which may have a barrier.", "from the edges of orthorhombic Hf₀.₅Zr₀.₅O₂, eV": {"over_valence": 2.45, "under_conduction": 3.12}, "from the edges of amorphous Al₂O₃, eV": {"over_valence": 1.99, "under_conduction": 3.45}, "at the fixed atoms of charge 0": {"vertical_level_eV": 5.22, "relaxation_energy_eV": 2.77}, "at the fixed atoms of charge −1": {"vertical_level_eV": 0.46, "relaxation_energy_eV": 1.99}, "eV in a cell of twice the area": 2.54}}], "U = E(q+1) + E(q−1) − 2E(q), in eV, by q": {"0": {"HSE06": -3.21, "HISS": -3.24, "TASK": -3.53, "r²SCAN": -2.91}}, "charge_states": [{"charge": "+1", "formation_energy_eV": {"HSE06": -3.13, "HISS": -3.73, "r²SCAN": -2.25}, "in_HSE06": {"net_spin_moment_mu_B": 0, "atoms": [{"atom": "H286", "bonds_angstrom": {"O228": 0.985}, "iao_charge": 0.39}, {"atom": "Al172", "bonds_angstrom": {"O223": 1.76, "O274": 1.801, "O261": 1.867, "O122": 1.881, "O235": 2.037}, "iao_charge": 1.22, "iao_charge_in_the_clean_stack": 1.34}, {"atom": "O217", "bonds_angstrom": {"Al197": 1.76, "Al200": 1.815, "Al195": 2.131}, "bond_angles_degrees": [86.6, 91.9, 147.5], "iao_charge": -0.91, "iao_charge_in_the_clean_stack": -0.89}, {"atom": "O228", "bonds_angstrom": {"H286": 0.985, "Al192": 1.806, "Al152": 1.976}, "bond_angles_degrees": [100.3, 121.1, 122.8], "iao_charge": -0.78, "iao_charge_in_the_clean_stack": -0.89}], "new_bonds_angstrom": {"O122–Al172": 1.88, "Al172–O235": 2.04, "Al172–O274": 1.8, "Al195–O217": 2.13, "O228–H286": 0.98}, "broken_bonds_angstrom": {"Al172–O217": 3.83, "Al172–O228": 3.06}, "largest_move_of_a_host_atom_angstrom": {"within 5 Å": 1.83, "beyond": 0.28}, "included_correction_for_periodic_images_eV": -0.03, "near_atoms_angstrom": {"O243": [-0.66, -0.07, 1.66], "H286": [-1.69, 0.41, -0.97], "O228": [-2.09, -0.47, -0.79], "Al185": [0.55, -1.35, 1.92], "O242": [1.05, 1.93, 1.11], "O241": [1.5, -1.94, 0.51], "O217": [-1.21, 2.07, -1.09], "O146": [1.94, 1.17, -1.43], "Al152": [-2.47, -0.29, 1.14], "Al197": [0.03, 2.78, -0.07], "O223": [0.77, -0.95, -2.5], "Al201": [0.39, 1.12, 2.64], "Al196": [1.35, -2.21, -1.32], "Al175": [2.54, 1.42, 0.25], "O230": [-2.01, -2.11, 1.33], "O244": [1.56, -0.22, 2.8], "Al172": [-0.69, -0.89, -3.47], "O261": [-1.26, 0.88, -3.66], "Al192": [-3.28, -1.25, -1.9], "Al195": [-2.63, 3.06, 0.16], "Al200": [-2.28, 2.25, -2.55], "O274": [-2.42, -1.41, -3.5], "O235": [-0.45, -2.85, -3.97], "O122": [0.12, -0.66, -5.16]}}, "change of HSE06's formation energy in a cell of twice the area, eV": -0.01, "higher_forms_without_the_electronic_search": {"HSE06": [{"eV_higher": 0.14, "net_spin_moment_mu_B": 0, "new_bonds_angstrom": {"Hf50–O223": 2.63, "Al172–O274": 1.83, "O217–H286": 0.99}, "broken_bonds_angstrom": {"Al172–O217": 2.94}}], "r²SCAN": [{"eV_higher": 0.11, "net_spin_moment_mu_B": 0, "new_bonds_angstrom": {"Al172–O274": 1.83, "O217–H286": 0.99}, "broken_bonds_angstrom": {"Al172–O217": 2.94}}, {"eV_higher": 0.24, "net_spin_moment_mu_B": 0, "new_bonds_angstrom": {"Hf50–O223": 2.54, "O122–Al172": 2.09, "Al172–O274": 1.84, "Al192–O253": 2.27, "Al195–O217": 2.08, "O228–H286": 0.99}, "broken_bonds_angstrom": {"Al152–O228": 2.83, "Al172–O217": 3.57}}, {"eV_higher": 0.66, "net_spin_moment_mu_B": 0, "new_bonds_angstrom": {"Al172–O274": 1.86, "Al195–O217": 2.02, "O212–H286": 1.0}, "broken_bonds_angstrom": {"Al172–O217": 2.99}}]}}, {"charge": "0", "formation_energy_eV": {"HSE06": 2.53, "HISS": 2.61, "r²SCAN": 2.4}, "in_HSE06": {"net_spin_moment_mu_B": 1, "atoms": [{"atom": "H286", "bonds_angstrom": {}, "iao_charge": 0.04}], "largest_move_of_a_host_atom_angstrom": {"within 5 Å": 0.11, "beyond": 0.04}, "hirshfeld_spins": {"H286": 0.4, "O243": 0.2, "Al172": 0.12}, "hyperfine_couplings_MHz": [{"atom": "H286", "isotope": "H-1", "isotropic": 1038.4, "principal_values": [1030.5, 1034.8, 1049.8]}, {"atom": "O243", "isotope": "O-17", "isotropic": -116.7, "principal_values": [-183.5, -83.5, -83.2]}, {"atom": "O228", "isotope": "O-17", "isotropic": -23.8, "principal_values": [-34.3, -18.6, -18.5]}, {"atom": "O223", "isotope": "O-17", "isotropic": -17.5, "principal_values": [-32.9, -9.8, -9.8]}], "localised_orbitals": [{"eV": 1.4, "spin": "up", "filling": 1.0, "share_on_the_near_atoms": 0.93, "largest_shares": {"H286": 0.43, "O243": 0.25}}, {"eV": 4.77, "spin": "down", "filling": 0.0, "share_on_the_near_atoms": 0.9, "largest_shares": {"H286": 0.48, "O243": 0.15}}], "included_correction_for_periodic_images_eV": 0.0, "near_atoms_angstrom": {"H286": [0.0, 0.0, 0.0], "O243": [-0.62, -0.07, 1.56], "Al172": [-0.71, 0.17, -1.87], "O228": [-2.07, -0.59, -0.97], "Al185": [0.59, -1.39, 1.91], "O217": [-0.95, 1.9, -1.29], "O242": [1.07, 1.97, 1.12], "O223": [0.68, -0.86, -2.32], "O241": [1.52, -2.01, 0.53], "Al152": [-2.44, -0.34, 0.97], "O146": [1.92, 1.21, -1.43], "Al197": [0.07, 2.77, -0.11], "Al201": [0.42, 1.14, 2.63], "Al196": [1.32, -2.24, -1.31], "Al175": [2.55, 1.42, 0.24], "O230": [-1.97, -2.12, 1.28], "O244": [1.56, -0.22, 2.79]}}, "change of HSE06's formation energy in a cell of twice the area, eV": 0.0, "higher_forms_without_the_electronic_search": {"r²SCAN": [{"eV_higher": 0.32, "net_spin_moment_mu_B": 1}]}}, {"charge": "−1", "formation_energy_eV": {"HSE06": 4.98, "HISS": 5.71, "r²SCAN": 4.14}, "in_HSE06": {"net_spin_moment_mu_B": 0, "atoms": [{"atom": "H286", "bonds_angstrom": {"Al171": 1.58, "Al185": 1.664}, "bond_angles_degrees": [144.4], "iao_charge": -0.29}], "new_bonds_angstrom": {"Al171–H286": 1.58, "Al177–O267": 2.29, "Al184–O230": 2.17, "Al185–H286": 1.66}, "largest_move_of_a_host_atom_angstrom": {"within 5 Å": 0.58, "beyond": 0.19}, "localised_orbitals": [{"eV": 0.93, "spin": "both", "filling": 1.0, "share_on_the_near_atoms": 0.81, "largest_shares": {"H286": 0.31, "O243": 0.12, "O230": 0.11, "O236": 0.08}}], "included_correction_for_periodic_images_eV": 0.08, "near_atoms_angstrom": {"O243": [-0.75, -0.11, 1.61], "Al172": [-0.74, 0.15, -1.92], "H286": [-0.42, -2.02, 0.44], "Al185": [0.5, -1.47, 1.72], "O228": [-2.05, -0.55, -0.96], "O242": [1.04, 1.89, 1.1], "O223": [0.7, -0.86, -2.16], "O217": [-0.9, 1.87, -1.29], "O146": [1.97, 1.22, -1.41], "Al152": [-2.51, -0.26, 1.02], "Al197": [0.08, 2.77, -0.09], "O241": [1.75, -2.09, 0.51], "Al201": [0.34, 1.03, 2.6], "Al175": [2.57, 1.41, 0.27], "Al196": [1.34, -2.32, -1.26], "O244": [1.51, -0.32, 2.7], "Al171": [-1.51, -3.07, 0.01], "O230": [-2.55, -2.13, 1.34]}}, "change of HSE06's formation energy in a cell of twice the area, eV": 0.09, "higher_forms_without_the_electronic_search": {"HSE06": [{"eV_higher": 0.05, "net_spin_moment_mu_B": 0, "new_bonds_angstrom": {"Hf50–O223": 2.3, "Al172–H286": 1.7, "Al196–H286": 1.86}}], "r²SCAN": [{"eV_higher": 0.09, "net_spin_moment_mu_B": 0, "new_bonds_angstrom": {"Hf50–O223": 2.31, "Al172–H286": 1.7, "Al196–H286": 1.86}}, {"eV_higher": 0.8, "net_spin_moment_mu_B": 0, "new_bonds_angstrom": {"Al165–O236": 1.88, "Al171–H286": 1.62, "Al177–O267": 2.09, "Al184–O230": 2.13, "Al185–H286": 1.76}, "broken_bonds_angstrom": {"Hf50–O140": 3.21, "Al187–O219": 2.45, "Al196–O236": 3.1}}, {"eV_higher": 0.86, "net_spin_moment_mu_B": 0, "new_bonds_angstrom": {"Al175–H286": 1.79}, "broken_bonds_angstrom": {"O149–Al161": 2.49}}, {"eV_higher": 0.97, "net_spin_moment_mu_B": 0, "new_bonds_angstrom": {"Al195–H286": 1.75, "Al197–H286": 1.7}}]}}], "agreement_of_the_functionals": {"formation_energies_of_one_sign": "3 of 3"}, "run_times": ["r²SCAN relaxation in our DFT code (285 atoms): 179 s on 16 vCPUs (AMD EPYC).", "search of the defect's forms with the learned potential PET-MAD, 2 runs (286 atoms): 359 to 490 s each on 16 vCPUs (AMD EPYC).", "r²SCAN single point with a search for lower states in our DFT code (285 atoms): 318 s on 16 vCPUs (AMD EPYC).", "r²SCAN rough single points on the proposed forms in our DFT code, 8 runs (286 atoms): 128 to 275 s each on 16 vCPUs (AMD EPYC, AMD EPYC 9755, Intel Xeon 6975P-C).", "r²SCAN relaxation in our DFT code, 28 runs (285 to 286 atoms): 13 to 36 s each on one H100.", "relaxations with a learned potential, and not DFT, 6 runs (286 atoms): 9 to 23 s each on one shared H100.", "r²SCAN single point with a search for lower states in our DFT code, 4 runs (286 atoms): 16 to 18 s each on one H100.", "HSE06 relaxation in our DFT code (285 atoms): 685 s on 16 vCPUs (AMD EPYC).", "HSE06 single point with a search for lower states in our DFT code (285 atoms): 51 s on one H200.", "HSE06 relaxation in our DFT code, 9 runs (286 to 571 atoms): 19 to 105 s each on one H100.", "HSE06 single point with a search for lower states in our DFT code, 6 runs (286 atoms): 48 to 137 s each on one H100.", "HISS single point with a search for lower states in our DFT code, 3 runs (286 atoms): 60 to 71 s each on one H100.", "HISS single point with a search for lower states in our DFT code (285 atoms): 72 s on one H200.", "TASK single point with a search for lower states in our DFT code, 3 runs (286 atoms): 17 to 18 s each on one H100.", "TASK single point with a search for lower states in our DFT code (285 atoms): 287 s on 16 vCPUs (AMD EPYC)."]}